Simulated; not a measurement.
{"property": "energy of a planar fault", "host": "Re", "host_structure": "hcp", "fault": "I2 stacking fault on (0 0 0 1)", "condition": "−2% of biaxial strain", "series": ["The I2 stacking fault on (0 0 0 1) in hcp Re, by biaxial strain"], "definition": "The energy is the excess over the perfect crystal, for each unit of the fault's area. The strain lies in the fault's plane, and the crystal is free along the normal.", "method": "r²SCAN, with plane waves and PAW, in a periodic cell of 12 atoms with no vacuum, and one fault in its 27 Å. The stacking defines the structure, so none was searched for. The atoms and the cell relaxed along the normal, keeping the threefold symmetry. The plane waves faded out smoothly about a cutoff of 420 eV, with Gaussian smearing of 0.2 eV, and energies are taken to zero width. It was relaxed on 23×23×3 (generalised) k-points, and its energy is on 41×41×4 (generalised). The DFT code's search for lower electronic states ran on each final structure, and included magnetic ones. PBEsol, RPBE and LDA repeated it as single points on r²SCAN's structures, at 330, 330 and 330 eV. The structures were scaled by 0.997 for PBEsol, 1.009 for RPBE and 0.992 for LDA, which brings the pure host to that functional's own volume. There is no spin–orbit coupling, and no vibration or temperature. Neighbours are listed out to 3.34 Å, or to 1.22 times the nearest one's distance if that is more.", "known_errors": "Against measured intrinsic faults in eight fcc metals, three of them from compilations, the median error was 7% (11 mJ/m²) in r²SCAN, 9% in PBEsol and 21% in RPBE. Other stackings weren't checked, nor any hcp metal but Co. Cells half as long again moved 14 faults' energies by 1.2 mJ/m² (0.5%) on average, and at most by 9 (2.5%). A metal's expansion is an estimate, corrected by the finer mesh's stress and a guessed stiffness, and can differ by 0.05 Å from its relaxed structure's. The effect of strain or of carriers hasn't been checked against measurements.", "fault_energy_mJ_per_m2": {"r2SCAN": 208, "PBEsol": 226, "RPBE": 205, "LDA": 236}, "agreement": "The methods agree on the sign. They span 31, or 14% of their mean size.", "at_the_fault_r2SCAN": {"energy_for_each_cell_of_the_plane_meV": 82.3, "area_of_that_cell_ang2": 6.33, "on_the_coarser_mesh_mJ_per_m2": 218, "expansion_along_the_normal_ang": 0.01, "layers_by_cubic_or_hexagonal_stacking": "hhhhhcchhhhh", "nearest_inequivalent_atoms": [{"element": "Re", "height_ang": -3.41, "stacking": "hexagonal", "neighbours_ang": "6 Re at 2.704, 3 Re at 2.730, 3 Re at 2.765", "bader_charge_e": 0.02}, {"element": "Re", "height_ang": -1.12, "stacking": "cubic", "neighbours_ang": "6 Re at 2.704, 3 Re at 2.737, 3 Re at 2.765", "bader_charge_e": -0.02}]}, "perfect_crystal_r2SCAN": {"space_group": "P6_3/mmc (194)", "unstrained_cell_to_which_the_indices_refer": {"a_ang": 2.759, "b_ang": 2.759, "c_ang": 4.461, "alpha": 90.0, "beta": 90.0, "gamma": 120.0}, "bulk_modulus_at_fixed_shape_and_sites_GPa": 387, "stress_xx_yy_zz_GPa_tension_positive": [-17.7, -17.7, 0.0], "atoms": [{"element": "Re", "neighbours_ang": "6 Re at 2.704, 6 Re at 2.746", "bader_charge_e": 0.0}]}, "structure_r2SCAN": {"space_group": "R-3m (166)", "cell_ang": [[2.704, 0.0, 0.0], [1.352, 2.341, 0.0], [-1.352, -0.78, 27.122]], "atoms_ang": ["Re 0.000 0.000 -0.010", "Re 1.352 0.780 2.258", "Re 0.000 0.000 4.508", "Re 1.352 0.780 6.780", "Re 0.000 0.000 9.020", "Re 1.352 0.780 11.302", "Re 2.704 1.561 13.550", "Re 0.000 0.000 15.832", "Re 2.704 1.561 18.073", "Re 0.000 0.000 20.344", "Re 2.704 1.561 22.594", "Re 0.000 0.000 24.862"]}, "run_times": ["r²SCAN relaxation of the perfect crystal, in the DFT code (2 atoms): 23 s on 8 vCPUs (AMD EPYC).", "r²SCAN relaxation of a fault, with single points of it and of the perfect crystal, in the DFT code (12 atoms): 184 s on 16 vCPUs (AMD EPYC 9R45).", "PBEsol search for the perfect crystal's volume, in the DFT code (2 atoms): 11 s on 8 vCPUs (AMD EPYC).", "PBEsol single points on r²SCAN's structures, in the DFT code (12 atoms): 105 s on 16 vCPUs (AMD EPYC).", "RPBE search for the perfect crystal's volume, in the DFT code (2 atoms): 14 s on 8 vCPUs (AMD EPYC).", "RPBE single points on r²SCAN's structures, in the DFT code (12 atoms): 71 s on 16 vCPUs (AMD EPYC).", "LDA search for the perfect crystal's volume, in the DFT code (2 atoms): 24 s on 8 vCPUs (Intel Xeon).", "LDA single points on r²SCAN's structures, in the DFT code (12 atoms): 236 s on 16 vCPUs (Intel Xeon)."]}